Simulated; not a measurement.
{"formula": "K3Al4(PO4)2F9", "space_group": "P2_1/m", "property": "effective masses", "method": {"name": "r²SCAN without spin–orbit coupling or phonons, as the bare bands' conductivity masses, averaged over each edge's carriers at 300 K", "program": "The DFT code and BoltzTraP2 26.3.1", "known_error": "We have no test on bands as narrow as its holes', whose masses depend strongly on the functional, and whose real carriers often hop as small polarons, while in our tests the electrons' masses of 12 semiconductors were 8% off HSE06's."}, "notes": ["A carrier's mass is the harmonic mean over directions.", "The distance to the next band is the least at one k-point, among the states within 0.1 eV of the edge.", "A density-of-states mass gives the effective density of states at 300 K, and can lie under the conductivity mass where a band isn't parabolic.", "Values are capped at 50 mₑ. A heavier mass is only rough, and the interpolation's noise can make it far too light.", "Coordinates of k are in the reciprocal axes of the conventional cell.", "The remaining notes are on the crystal's structure and ground state.", "The gap in r²SCAN is typically 20 to 30% too narrow, by our tests."], "structure": {"cell": {"a": 6.725, "b": 13.881, "c": 7.274, "beta": 105.89}, "sites": [["K", "2e", 0.0786, 0.25, 0.0429], ["K", "4f", 0.1866, 0.5102, 0.2912], ["Al", "2e", 0.0265, 0.25, 0.5523], ["Al", "2e", 0.5167, 0.25, 0.5395], ["Al", "4f", 0.3276, 0.6224, 0.8182], ["P", "4f", 0.3463, 0.1017, 0.7858], ["O", "4f", 0.1362, 0.154, 0.7245], ["O", "4f", 0.3146, 0.5018, 0.7095], ["O", "4f", 0.4215, 0.1038, 0.0043], ["O", "4f", 0.4978, 0.6505, 0.3024], ["F", "2e", 0.2355, 0.25, 0.4367], ["F", "2e", 0.6764, 0.25, 0.1088], ["F", "2e", 0.7956, 0.25, 0.6327], ["F", "4f", 0.0908, 0.6567, 0.6222], ["F", "4f", 0.1553, 0.592, 0.9551], ["F", "4f", 0.4722, 0.6614, 0.6461]], "relaxed_in": "r²SCAN", "starting_structure": "a measured one from the Crystallography Open Database"}, "values": {"electron_mass_mₑ": 0.54, "electron_masses_by_direction_mₑ": {"at 15° from a": 0.53, "across that direction": 0.54}, "electron_density_of_states_mass_mₑ": 0.53, "effective_density_of_conduction_states_at_300_K_per_cm3": 9.8e+18, "conduction_bottom_at": "Γ", "distance_to_the_next_conduction_band_eV": 0.65, "hole_mass_mₑ": 34, "hole_masses_by_direction_mₑ": {"along b": 12, "at 3° from c": "over 50", "at 3° from the normal to the bc plane": "over 50"}, "hole_density_of_states_mass_mₑ": 21, "effective_density_of_valence_states_at_300_K_per_cm3": 2.4e+21, "valence_top_at": "zone-boundary point k = (0.5, 0, 0)", "distance_to_the_next_valence_band_eV": 0.0}, "ground_state": {"method": "r²SCAN", "program": "dft", "energy_above_hull_meV_per_atom": 0, "magnetic_order": "none"}, "notes_on_the_results": {"notes": ["The valence band comes within 0.02 eV of its top at Γ too.", "Holes, whose edge lies at the zone-boundary point k = (0.5, 0, 0): 11.6 mₑ along b, 680 at 3° from c and 1100 at 3° from the normal to the bc plane, with a harmonic mean of 33.7. Their band comes within 0.02 eV of that edge at Γ, where the gap counts as direct. Their density-of-states mass, with all bands and valleys, is 21.1 mₑ. At the edge's own wavevector, the next band lies 0.02 eV lower. Among the states within 0.1 eV of the edge, that vertical distance falls to zero."]}, "run_times": {"this_property": ["r²SCAN single point with band energies, 7 runs (52 atoms, 20 k-points): from 11 s (bands at 1 k-point) to 1.8 min (bands at 178 k-points) on 16 vCPUs (AMD EPYC), summing to 7.4 min.", "BoltzTraP2, band interpolation and Boltzmann transport (52 atoms, 8 bands, 425 irreducible k-points): 10 s on 4 vCPUs (AMD EPYC).", "Together these used 2.0 vCPU-hours."]}}